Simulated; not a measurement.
{"series": "Sc(N(CH3)2)* + H* → Sc* + HN(CH3)2*, on the clean faces of conductors", "what_changes": "the face", "about": "These values are gathered from the members' own records, and the series may have further members that aren't given here. A pair of members is compared in the methods that have both. The methods disagree on it if two put it in opposite orders, each by more than any stated margin, and it's otherwise too close to tell if one is within that margin. Signs are counted likewise. A percentage is null where the mean size is within the margin. Agreement between methods doesn't show that they're right.", "quantities": [{"quantity": "the reaction's energy, in eV", "methods_and_checks": ["Plane-wave PAW DFT. rev-vdW-DF2 made the structures and vibrations, from starts that learned potentials proposed, and r²SCAN+rVV10, optB88-vdW and RPBE are single points on those structures. optB88-vdW is close kin to rev-vdW-DF2, so their agreement shows little, and RPBE has no dispersion, so it binds large fragments too weakly. A star marks what is adsorbed. Each fragment is alone in its cell on a clean face, where a film that grows is crowded and rough. Energies are electronic, with no zero-point energy unless they say so. Against 9 binding energies of H, O and small molecules on Ru, Rh and Ir, derived from measurements, the mean absolute error was 0.33 eV (29% of the mean size) in rev-vdW-DF2, 0.49 (43%) in r²SCAN+rVV10, 0.33 (29%) in optB88-vdW and 0.29 (25%) in RPBE. In rev-vdW-DF2, all of them were too strong. RPBE's error is mostly that of NH₃ and two alkanes, which it binds too weakly or not at all. In rev-vdW-DF2, 7 differences between them of over 0.2 eV (0.61 on average) were 25% off, and 100% had the right sign. So rev-vdW-DF2 missed our pass mark (0.2 eV and 25%, with differences under 50% off and 85% right in sign). Trends between faces are barely tested. No measured case had a halogen, a precursor or a large ligand, or was on Mo or a compound. In all 26 whole reactions that were checked against tabulated enthalpies (of metal halides, carbonyls and RuO₄), all four methods put the way from the gaseous precursor to the film too far uphill, by a mean 1.6 to 1.9 eV a molecule (47% to 57% of the mean size). Their spread doesn't show this error, and how it's shared among the steps is unknown."], "members": [{"member": "Al₃Sc(111)", "rev-vdW-DF2": 0.98, "r²SCAN+rVV10": 1.1, "optB88-vdW": 1.02, "RPBE": 0.74}, {"member": "ScSi(010)", "rev-vdW-DF2": 1.23, "r²SCAN+rVV10": 1.39, "optB88-vdW": 1.31, "RPBE": 1.13}], "agreement": {"margin": 0.05, "all methods but RPBE": {"on_each_member's_sign": {"agree": 2, "disagree": 0}, "on_each_pair's_order": {"agree": 1, "disagree": 0}}, "all methods": {"on_each_member's_sign": {"agree": 2, "disagree": 0}, "on_each_pair's_order": {"agree": 1, "disagree": 0}}, "r²SCAN+rVV10 against rev-vdW-DF2": {"on_each_member's_sign": {"agree": 2, "disagree": 0}, "on_each_pair's_order": {"agree": 1, "disagree": 0}, "mean_difference": 0.14, "mean_absolute_difference_as_percent_of_the_mean_size": 12.7, "mean_absolute_difference_in_changes_between_members_as_percent_of_their_mean_size": 16.0}, "optB88-vdW against rev-vdW-DF2": {"on_each_member's_sign": {"agree": 2, "disagree": 0}, "on_each_pair's_order": {"agree": 1, "disagree": 0}, "mean_difference": 0.06, "mean_absolute_difference_as_percent_of_the_mean_size": 5.4, "mean_absolute_difference_in_changes_between_members_as_percent_of_their_mean_size": 16.0}, "RPBE against rev-vdW-DF2": {"on_each_member's_sign": {"agree": 2, "disagree": 0}, "on_each_pair's_order": {"agree": 1, "disagree": 0}, "mean_difference": -0.17, "mean_absolute_difference_as_percent_of_the_mean_size": 15.4, "mean_absolute_difference_in_changes_between_members_as_percent_of_their_mean_size": 56.0}}}, {"quantity": "the barrier, as the rise from the reactants to the highest of them, the top and the products, in eV", "methods_and_checks": ["Plane-wave PAW DFT. rev-vdW-DF2 made the structures and vibrations, from starts that learned potentials proposed, and r²SCAN+rVV10, optB88-vdW and RPBE are single points on those structures. optB88-vdW is close kin to rev-vdW-DF2, so their agreement shows little, and RPBE has no dispersion, so it binds large fragments too weakly. A star marks what is adsorbed. Each fragment is alone in its cell on a clean face, where a film that grows is crowded and rough. Energies are electronic, with no zero-point energy unless they say so. Against 15 barriers of small molecules on Ru, Rh, Ir and NiAl, derived from measurements (three are those of functionals that match molecular beams, one of them RPBE), the mean absolute error was 0.41 eV (46% of the mean size) in rev-vdW-DF2, 0.50 (55%) in r²SCAN+rVV10, 0.35 (39%) in optB88-vdW and 0.16 (18%) in RPBE. On average rev-vdW-DF2 put the 7 from the gas 0.56 eV (77%) too low, the 5 splittings on the surface 0.29 eV (31%) too low and the 3 recombinations 0.28 eV (22%) too high. In rev-vdW-DF2, 29 differences between them of over 0.2 eV (0.87 on average) were 58% off, and 86% had the right sign. So rev-vdW-DF2 missed our pass mark (0.2 eV and 25%, with differences under 50% off and 85% right in sign). RPBE met it. Trends between faces are barely tested. No measured case had a halogen, a precursor or a large ligand, or was on Mo or a silicide. In all 26 whole reactions that were checked against tabulated enthalpies (of metal halides, carbonyls and RuO₄), all four methods put the way from the gaseous precursor to the film too far uphill, by a mean 1.6 to 1.9 eV a molecule (47% to 57% of the mean size). Their spread doesn't show this error, and how it's shared among the steps is unknown."], "members": [{"member": "Al₃Sc(111)", "rev-vdW-DF2": 1.23, "r²SCAN+rVV10": 1.31, "optB88-vdW": 1.29, "RPBE": 1.0}, {"member": "ScSi(010)", "rev-vdW-DF2": 1.66, "r²SCAN+rVV10": 2.0, "optB88-vdW": 1.79, "RPBE": 1.81}], "agreement": {"margin": 0.05, "all methods but RPBE": {"on_each_member's_sign": {"agree": 2, "disagree": 0}, "on_each_pair's_order": {"agree": 1, "disagree": 0}}, "all methods": {"on_each_member's_sign": {"agree": 2, "disagree": 0}, "on_each_pair's_order": {"agree": 1, "disagree": 0}}, "r²SCAN+rVV10 against rev-vdW-DF2": {"on_each_member's_sign": {"agree": 2, "disagree": 0}, "on_each_pair's_order": {"agree": 1, "disagree": 0}, "mean_difference": 0.21, "mean_absolute_difference_as_percent_of_the_mean_size": 14.5, "mean_absolute_difference_in_changes_between_members_as_percent_of_their_mean_size": 60.5}, "optB88-vdW against rev-vdW-DF2": {"on_each_member's_sign": {"agree": 2, "disagree": 0}, "on_each_pair's_order": {"agree": 1, "disagree": 0}, "mean_difference": 0.095, "mean_absolute_difference_as_percent_of_the_mean_size": 6.6, "mean_absolute_difference_in_changes_between_members_as_percent_of_their_mean_size": 16.3}, "RPBE against rev-vdW-DF2": {"on_each_member's_sign": {"agree": 2, "disagree": 0}, "on_each_pair's_order": {"agree": 1, "disagree": 0}, "mean_difference": -0.04, "mean_absolute_difference_as_percent_of_the_mean_size": 13.1, "mean_absolute_difference_in_changes_between_members_as_percent_of_their_mean_size": 88.4}}}]}